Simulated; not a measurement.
{"formula": "CsH", "space_group": "Fm-3m", "property": "relaxed structure and ground state", "method": {"name": "PBEsol", "program": "VASP 6.6.1", "in_general": "The crystal is relaxed with density functional theory in VASP, a plane-wave PAW code, using PBEsol, a GGA functional, with spin. DFT starts from a learned potential's guess (PET-MAD or PET-OMat) where that lies near the starting structure, and from the starting structure too where the guess goes far. A few collinear magnetic orders are tried wherever a moment survives, and the relaxation keeps the starting symmetry unless such an order lowers it. All this is at 0 K, for perfectly ordered crystals, without zero-point energy, spin–orbit coupling, a Hubbard U or long-range dispersion forces. VASP gives the energies, forces and stresses, and our own optimiser moves the atoms and the cell, with the stress corrected for the finite cutoff."}, "values": {"volume_Å3_per_atom": 30.48, "density_g_per_cm3": 3.65, "formation_energy_eV_per_atom": -0.201, "band_gap_eV": 2.06, "least_direct_gap_eV": 2.06, "magnetic_order": "none"}, "structure": {"cell": {"a": 6.247}, "sites": [["Cs", "4a", 0, 0, 0], ["H", "4b", 0.5, 0.5, 0.5]], "relaxed_in": "PBEsol", "starting_structure": "a measured one from the Crystallography Open Database", "before_relaxation": {"space_group": "Fm-3m", "cell": {"a": 6.376}, "sites": [["Cs", "4a", 0, 0, 0], ["H", "4b", 0.5, 0.5, 0.5]]}}, "measured": ["Measured at an unlisted temperature: a = 6.376 Å (Wyckoff, Crystal Structures, volume 1, 1963; COD 9008622). The relaxed volume is 6.0% smaller."], "notes_on_the_results": {"notes": ["Relaxed CsH: space group Fm-3m, 2 atoms in the primitive cell, 30.48 Å³ per atom, 3.65 g/cm³", "Neighbours: Cs has 6 H at 3.12 Å [CsH₆ octahedron]. H has 6 Cs at 3.12 Å.", "Formation energy: −0.201 eV per atom, from bcc Cs (space group Im-3m) and H₂ molecules.", "Magnetism: no moments survive from a start with parallel spins.", "Band gap (PBEsol): 2.06 eV, direct, at L."]}, "run_times": {"this_calculation": ["VASP, PBEsol single point, 2 runs (2 atoms): 8 s (7×7×7 k-mesh) and 9 s (4×4×4 k-mesh, spin-polarised, light settings) on 16 vCPUs (Intel Xeon).", "The learned potential PET-OMat, finite-difference Hessian to precondition DFT's relaxation (2 atoms): 9 s on 4 vCPUs (AMD EPYC).", "VASP, PBEsol relaxation (2 atoms, 4×4×4 k-mesh, 3 steps): 14 s on 16 vCPUs (AMD EPYC).", "VASP, PBEsol single point with band energies (2 atoms, 5×5×5 k-mesh, bands at 49 k-points): 15 s on 16 vCPUs (AMD EPYC).", "Together these used 13 vCPU-minutes."]}}